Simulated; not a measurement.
{"formula": "AgAl11O17", "space_group": "Ama2", "property": "effective masses", "method": {"name": "r²SCAN without spin–orbit coupling or phonons, as the bare bands' conductivity masses, averaged over each edge's carriers at 300 K", "program": "The DFT code and BoltzTraP2 26.3.1", "known_error": "We have no test on bands as narrow as its holes', whose masses depend strongly on the functional, and whose real carriers often hop as small polarons, while in our tests the electrons' masses of 12 semiconductors were 8% off HSE06's."}, "notes": ["A carrier's mass is the harmonic mean over directions.", "The distance to the next band is the least at one k-point, among the states within 0.1 eV of the edge.", "A density-of-states mass gives the effective density of states at 300 K, and can lie under the conductivity mass where a band isn't parabolic.", "Values are capped at 50 mₑ. A heavier mass is only rough, and the interpolation's noise can make it far too light.", "Coordinates of k are in the reciprocal axes of the conventional cell.", "The remaining notes are on the crystal's structure and ground state.", "r²SCAN puts Cu's and Ag's filled d levels too high, so such a compound's gap is typically 0.8 to 1.5 eV too narrow, and can close."], "caution": "Some of these results are doubtful; see the notes after them.", "structure": {"cell": {"a": 22.576, "b": 9.696, "c": 5.597}, "sites": [["Ag", "4b", 0.25, 0.1911, -0.0206], ["Al", "4a", 0, 0, 0.4062], ["Al", "8c", 0.0248, 0.3333, 0.4048], ["Al", "8c", 0.1064, 0.0832, 0.154], ["Al", "8c", 0.1076, 0.0839, 0.6566], ["Al", "8c", 0.1064, 0.3328, 0.9044], ["Al", "8c", 0.1756, 0.3334, 0.4053], ["O", "4b", 0.25, 0.3244, 0.378], ["O", "8c", 0.0498, 0.1572, 0.4049], ["O", "8c", 0.0498, 0.4212, 0.1408], ["O", "8c", 0.0496, 0.4214, 0.6694], ["O", "8c", 0.0555, 0.1664, 0.9044], ["O", "8c", 0.1412, -0.0001, 0.4048], ["O", "8c", 0.1459, 0.2493, 0.6596], ["O", "8c", 0.1459, 0.0026, 0.9064], ["O", "8c", 0.1453, 0.2484, 0.1504]], "relaxed_in": "r²SCAN", "starting_structure": "a calculated one from the Alexandria database"}, "values": {"electron_mass_mₑ": 0.74, "electron_masses_by_direction_mₑ": {"along c": 0.68, "along b": 0.73, "along a": 0.82}, "electron_density_of_states_mass_mₑ": 0.71, "effective_density_of_conduction_states_at_300_K_per_cm3": 1.5e+19, "conduction_bottom_at": "Γ", "distance_to_the_next_conduction_band_eV": 0.0, "hole_mass_mₑ": 41, "hole_masses_by_direction_mₑ": {"along c": 23, "along b": 39, "along a": "over 50"}, "hole_density_of_states_mass_mₑ": 20, "effective_density_of_valence_states_at_300_K_per_cm3": 2.2e+21, "valence_top_at": "zone-boundary point k = (0, 0.5, 0.5)", "distance_to_the_next_valence_band_eV": 0.0}, "ground_state": {"method": "r²SCAN", "program": "dft", "energy_above_hull_meV_per_atom": 43, "magnetic_order": "none"}, "notes_on_the_results": {"notes": ["Holes, whose edge lies at the zone-boundary point k = (0, 0.5, 0.5): 22.9 mₑ along c, 39.3 along b and 230 along a, with a harmonic mean of 40.8. Their density-of-states mass, with all bands and valleys, is 19.6 mₑ. At the edge's own wavevector, the next band lies 0.03 eV lower. Among the states within 0.1 eV of the edge, that vertical distance falls to zero.", "HSE06 puts the valence top near k = (0, 1, 0.33), so the holes' masses may differ from these.", "The remaining notes are on the crystal's structure and ground state.", "The crystal's relaxation moved far from the starting structure."]}, "run_times": {"this_property": ["r²SCAN single point with band energies, 6 runs (58 atoms, 16 k-points): from 26 s (bands at 30 k-points) to 4.6 min (bands at 320 k-points) on 16 vCPUs (AMD EPYC), summing to 9.4 min.", "r²SCAN single point with band energies (58 atoms, 16 k-points, bands at 1 k-point): 34 s on 4 vCPUs (AMD EPYC).", "BoltzTraP2, band interpolation and Boltzmann transport (58 atoms, 6 bands, 159 irreducible k-points): 8 s on 4 vCPUs (AMD EPYC).", "Together these used 2.6 vCPU-hours."]}}